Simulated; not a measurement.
{"formula": "KCoOsP2", "space_group": "I-4m2", "property": "Mössbauer parameters", "of": {"nucleus": "189Os"}, "method": {"name": "r²SCAN", "program": "dft", "known_error": "These runs use's own PAW data, which differ from the ground state's."}, "notes": ["The parameters are for atoms at rest. Velocities are for the γ ray of 36.2 keV. The coupling is eQVzz, for the ground level's tabulated quadrupole moment Q of +860 mb (Stone, IAEA, INDC(NDS)-0833, 2021).", "The isomer shift is against a source of ¹⁸⁹Ir, from the density at the nucleus by a straight line that is fitted to the measured shifts of 5 sites. So few sites, none of them in an alloy, make the known error itself unsure, and three of them are complex ions, which we calculated in salts of our own choice. We haven't compared this nucleus's calculated couplings with measured ones.", "Spin–orbit coupling is left out, which can move the gradients at and beside Os. In our tests it moved some heavy elements' by next to nothing, and Bi's in Bi₂Se₃ by over half."], "values": {"sites": {"Os": {"isomer_shift_mm_per_s": -0.25, "quadrupole_coupling_mm_per_s": 13.37, "Vzz_1e21_V_per_m2": 18.8, "asymmetry": 0, "Vzz_axis": "along c"}}}, "structure": {"cell": {"a": 3.808, "c": 13.231}, "sites": [["K", "2a", 0, 0, 0], ["Co", "2c", 0, 0.5, 0.25], ["Os", "2d", 0, 0.5, 0.75], ["P", "4e", 0, 0, 0.343]], "relaxed_in": "r²SCAN", "starting_structure": "a calculated one from the Alexandria database"}, "ground_state": {"method": "r²SCAN", "program": "dft", "energy_above_hull_meV_per_atom": 0, "magnetic_order": "none"}, "notes_on_the_results": {"notes": ["By Löwdin's projections in the DFT code, Os's d orbitals hold 7.22 electrons, and dxy + dx²−y² − (dxz + dyz)/2 − dz² is −0.27, with z along the axis of Vzz. These counts move charge from anions to cations, so they compare only between sites with like neighbours, and to about 0.03 electron. A positive imbalance makes Vzz more positive, but uneven p orbitals, which aren't counted, often outweigh it."]}, "run_times": {"this_property": ["r²SCAN single point with electric field gradients (5 atoms, 4,096 k-points): 90 s on 4 vCPUs (Intel Xeon).", "r²SCAN single point with electric field gradients on a coarser k-mesh as a check (5 atoms, 1,944 k-points): 39 s on 4 vCPUs (Intel Xeon).", "r²SCAN single point (5 atoms, 972 k-points): 21 s on 4 vCPUs (Intel Xeon).", "Together these used 10 vCPU-minutes."]}}